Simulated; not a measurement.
{"material": "Rh on AlN(0001)", "family": "contacts to nitride semiconductors", "design": {"semiconductor": "AlN", "face": "(0001)", "contact": "Rh"}, "name": "Rh on AlN(0001)", "semiconductor": "AlN", "semiconductor_face": "(0001)", "contact": "Rh", "contact_structure": "fcc", "contact_space_group": "Fm-3m", "spin": "none, so any magnetic order is left out", "terminating_element": null, "segregated_element": null, "method": "Periodic cells of alternating semiconductor and contact, each with two interfaces and its own orientation of the contact, which takes the strain. The learned potential PET-MAD chose each cell's endings and arrangement. Our DFT code then relaxed all but the semiconductor's middle in r²SCAN (PAW, 480 eV). A barrier joins r²SCAN's Fermi level to the bulk's HSE06 band edges through the electrostatic potential in that middle, with spin–orbit coupling in the valence edge. It is the named face's, and the interface energy is the mean of that face's and the opposite one's. The interface energy is against the bulk semiconductor and the strained contact, whose strain energy is the learned potential's, at the chemical potentials given, which are in the middle of any range that is left free, and against the pure element for any added atoms. That with no reservoir has each cell at the potentials that favour it least, of those that the two crystals allow. A relaxation has settled once its forces are under 0.12 eV/Å and the next step promises under 0.03 eV, or once they are under 0.35 eV/Å and two steps have gained under 0.03 eV.", "check_against_measurements": {"summary": "This method failed its comparison with measurements on such contacts. Against published electron barriers of 13 contacts on GaN and AlN, it was 1.16 eV off (root mean square), though studies of n-type and p-type layers differ by more than that among themselves. Within one study, the difference between two contacts was 1.00 eV off, which is worse than the 0.42 eV of predicting none. AlGaN₂, BN, most compounds and interface energies are unchecked. That comparison came before the search was made to favour stoichiometric faces, and a rerun of most of its cases was still worse than predicting none. The calculated gaps of GaN and AlN are 3.15 and 5.61 eV, against a measured 3.43 (Liu et al., MRS Proceedings) and 6.02 (Physical Review B 82, 075208, 2010). So these values are this method's, and aren't known to be a real contact's.", "properties": {}}, "notes": ["on this polar face the barrier is rough, as the potential's slope in the semiconductor's middle is followed in a straight line to the face", "every interface is clean and at 0 K; the search lets the outer 3 to 4 Å of each crystal mix, which for a reactive metal can take up most or all of the contact, as that may be only 11 Å thick", "the search is short and can miss the lowest arrangement, and the barriers have no image lowering or band bending", "the k-mesh is shifted to leave out the zone's centre, so states at a band's very edge aren't sampled; a negative barrier means that the Fermi level lies in the band, and its size is rough", "VASP supplied the band edges' small steps from the k-mesh to the true extrema, and the spin–orbit shift", "in choosing the cells, any more or less N than a stoichiometric face has was priced at whichever end of the semiconductor's range of chemical potentials favours it least", "the search could add or remove outer atoms, so the element that meets the contact needn't be the one that usually ends this face"], "electron_barrier_eV": 3.13, "hole_barrier_eV": 2.48, "hse06_band_gap_eV": 5.61, "interface_energy_J_per_m2": 2.42, "interface_energy_with_no_reservoir_J_per_m2": 2.42, "values_are": "means over the cells", "cells_without_a_result": 0, "barrier_standard_error_eV": 0.23, "barrier_standard_error_is": "from these cells' scatter", "chemical_potentials_against_the_elements_eV": {"Al": -1.63, "N": -1.63, "Rh": 0.0}, "cells": [{"contact_face": "(111)", "contact_strains_percent": [0.1, 0.1], "area_angstrom2": 25.1, "formula": "Al27N27Rh24", "electron_barrier_eV": 3.39, "hole_barrier_eV": 2.22, "interface_energy_J_per_m2": 2.32, "rough_electron_barrier_at_the_opposite_face_eV": 3.51, "k_mesh": [6, 6, 1], "largest_force_eV_per_angstrom": 0.082, "relaxation_settled": true, "thickest_mixed_layer_angstrom": 0.0, "contact_atoms": 24, "contact_atoms_over_3.6_angstrom_from_the_semiconductors": 16, "structure_from_the_learned_potential": {"lattice_angstrom": [[0.0, 5.38, 0.0], [-4.659, -2.69, 0.0], [0.772, 2.241, 35.805]], "species": ["Rh", "Rh", "Rh", "Rh", "Rh", "Rh", "Rh", "Rh", "N", "N", "N", "Al", "Al", "Al", "N", "N", "N", "Al", "Al", "Al", "N", "N", "N", "Al", "Al", "Al", "N", "N", "N", "Al", "Al", "Al", "N", "N", "N", "Al", "Al", "Al", "N", "N", "N", "Al", "Al", "Al", "N", "N", "N", "Al", "Al", "Al", "N", "N", "N", "Al", "Al", "Al", "N", "N", "N", "Al", "Al", "Al", "Rh", "Rh", "Rh", "Rh", "Rh", "Rh", "Rh", "Rh", "Rh", "Rh", "Rh", "Rh", "Rh", "Rh", "Rh", "Rh"], "cartesian_positions_angstrom": [[-0.798, 4.903, -14.422], [-0.728, 2.229, -14.421], [-3.106, 0.938, -14.42], [-3.097, 3.586, -14.398], [-1.543, 0.895, -12.341], [-3.982, 2.302, -12.215], [-1.543, 3.462, -12.214], [-3.768, -0.385, -12.214], [-4.634, 2.674, -10.205], [-3.128, -0.023, -10.201], [-1.556, 2.712, -10.204], [-3.095, 1.779, -9.666], [-1.552, -0.888, -9.666], [-0.013, 1.782, -9.665], [-3.099, 1.787, -7.762], [-1.552, -0.89, -7.762], [-0.008, 1.787, -7.761], [-1.554, 2.692, -7.172], [-3.11, -0.004, -7.173], [-4.656, 2.686, -7.172], [-3.107, -0.002, -5.272], [0.001, -0.002, -5.272], [-1.553, 2.69, -5.272], [-0.001, 1.792, -4.681], [-1.553, 4.482, -4.681], [-3.106, 1.791, -4.681], [0.0, 1.793, -2.781], [-1.553, 4.483, -2.781], [-3.106, 1.793, -2.781], [-3.106, 0.0, -2.193], [0.0, 0.0, -2.193], [-1.553, 2.69, -2.193], [-3.106, 0.0, -0.294], [0.0, 0.0, -0.294], [-1.553, 2.69, -0.294], [0.0, 1.793, 0.294], [-1.553, 4.483, 0.294], [-3.106, 1.793, 0.294], [0.0, 1.793, 2.193], [-1.553, 4.483, 2.193], [-3.106, 1.793, 2.193], [-3.106, 0.0, 2.781], [0.0, 0.0, 2.781], [-1.553, 2.69, 2.781], [-3.105, 0.0, 4.684], [-0.001, -0.0, 4.684], [-1.553, 2.691, 4.684], [-0.0, 1.794, 5.266], [-1.553, 4.484, 5.273], [-3.106, 1.794, 5.267], [-4.658, -0.895, 7.171], [-3.105, 1.795, 7.172], [-1.552, 4.485, 7.186], [-1.552, 2.685, 7.755], [-4.652, -2.684, 7.756], [-3.112, 0.005, 7.755], [-1.552, 2.68, 9.67], [-4.649, 2.697, 9.672], [-3.117, 0.006, 9.671], [-1.554, -0.895, 10.25], [-3.106, 1.794, 10.317], [-0.001, 1.795, 10.33], [-3.881, 0.456, 12.598], [-3.87, 3.131, 12.598], [-1.561, 1.783, 12.599], [-1.55, 4.48, 12.722], [-4.647, 1.781, 14.822], [-2.341, 3.13, 14.823], [-2.323, 0.459, 14.821], [-4.655, -0.898, 14.824], [-3.103, -0.893, 16.989], [-0.772, 0.445, 16.988], [-3.104, 1.79, 17.004], [-0.779, 3.134, 16.99], [-3.881, 3.136, 19.205], [-1.559, 4.479, 19.192], [-3.878, 0.454, 19.197], [-1.544, 1.786, 19.198]]}, "structure_relaxed_in_r2scan": {"lattice_angstrom": [[0.0, 5.38, 0.0], [-4.659, -2.69, 0.0], [0.777, 2.244, 35.813]], "species": ["Rh", "Rh", "Rh", "Rh", "Rh", "Rh", "Rh", "Rh", "N", "N", "N", "Al", "Al", "Al", "N", "N", "N", "Al", "Al", "Al", "N", "N", "N", "Al", "Al", "Al", "N", "N", "N", "Al", "Al", "Al", "N", "N", "N", "Al", "Al", "Al", "N", "N", "N", "Al", "Al", "Al", "N", "N", "N", "Al", "Al", "Al", "N", "N", "N", "Al", "Al", "Al", "N", "N", "N", "Al", "Al", "Al", "Rh", "Rh", "Rh", "Rh", "Rh", "Rh", "Rh", "Rh", "Rh", "Rh", "Rh", "Rh", "Rh", "Rh", "Rh", "Rh"], "cartesian_positions_angstrom": [[-0.789, 4.914, -14.423], [-0.747, 2.23, -14.411], [-3.098, 0.925, -14.417], [-3.101, 3.594, -14.399], [-1.55, 0.881, -12.308], [-3.977, 2.29, -12.23], [-1.56, 3.458, -12.22], [-3.786, -0.393, -12.221], [-4.638, 2.68, -10.205], [-3.119, -0.012, -10.202], [-1.552, 2.709, -10.201], [-3.1, 1.789, -9.664], [-1.548, -0.89, -9.664], [-0.003, 1.789, -9.665], [-3.099, 1.789, -7.755], [-1.551, -0.89, -7.755], [-0.005, 1.789, -7.756], [-1.552, 2.692, -7.171], [-3.107, -0.002, -7.172], [-4.655, 2.688, -7.171], [-3.106, -0.001, -5.269], [0.002, -0.001, -5.268], [-1.552, 2.691, -5.269], [-0.0, 1.793, -4.682], [-1.552, 4.483, -4.683], [-3.105, 1.792, -4.682], [0.0, 1.793, -2.781], [-1.553, 4.483, -2.781], [-3.106, 1.793, -2.781], [-3.106, 0.0, -2.193], [0.0, 0.0, -2.193], [-1.553, 2.69, -2.193], [-3.106, 0.0, -0.294], [0.0, 0.0, -0.294], [-1.553, 2.69, -0.294], [0.0, 1.793, 0.294], [-1.553, 4.483, 0.294], [-3.106, 1.793, 0.294], [0.0, 1.793, 2.193], [-1.553, 4.483, 2.193], [-3.106, 1.793, 2.193], [-3.106, 0.0, 2.781], [0.0, 0.0, 2.781], [-1.553, 2.69, 2.781], [-3.105, -0.001, 4.679], [-0.001, -0.001, 4.679], [-1.553, 2.691, 4.679], [-0.0, 1.793, 5.266], [-1.553, 4.483, 5.272], [-3.106, 1.793, 5.266], [-4.66, -0.897, 7.161], [-3.107, 1.793, 7.162], [-1.554, 4.483, 7.176], [-1.553, 2.682, 7.756], [-4.654, -2.686, 7.756], [-3.113, 0.003, 7.756], [-1.554, 2.68, 9.657], [-4.653, 2.693, 9.657], [-3.115, 0.003, 9.657], [-1.555, -0.897, 10.249], [-3.107, 1.792, 10.307], [-0.002, 1.792, 10.313], [-3.876, 0.447, 12.633], [-3.881, 3.129, 12.639], [-1.557, 1.788, 12.637], [-1.549, 4.481, 12.71], [-4.648, 1.788, 14.843], [-2.336, 3.135, 14.838], [-2.323, 0.465, 14.84], [-4.651, -0.896, 14.836], [-3.099, -0.889, 17.016], [-0.772, 0.446, 17.017], [-3.1, 1.794, 17.039], [-0.773, 3.138, 17.01], [-3.885, 3.138, 19.229], [-1.559, 4.478, 19.209], [-3.878, 0.454, 19.213], [-1.545, 1.788, 19.209]]}}, {"contact_face": "(100)", "contact_strains_percent": [1.1, 0.1], "area_angstrom2": 58.5, "formula": "Al63N63Rh56", "electron_barrier_eV": 3.31, "hole_barrier_eV": 2.29, "interface_energy_J_per_m2": 2.39, "rough_electron_barrier_at_the_opposite_face_eV": 3.32, "k_mesh": [6, 4, 1], "largest_force_eV_per_angstrom": 0.024, "relaxation_settled": true, "thickest_mixed_layer_angstrom": 0.0, "contact_atoms": 56, "contact_atoms_over_3.6_angstrom_from_the_semiconductors": 40, "structure_from_the_learned_potential": {"lattice_angstrom": [[0.0, 5.38, 0.0], [-10.871, -2.69, 0.0], [-2.131, 0.413, 35.953]], "species": ["Rh", "Rh", "Rh", "Rh", "Rh", "Rh", "Rh", "Rh", "Rh", "Rh", "Rh", "Rh", "Rh", "Rh", "Rh", "Rh", "N", "N", "N", "N", "N", "N", "N", "Al", "Al", "Al", "Al", "Al", "Al", "Al", "N", "N", "N", "N", "N", "N", "N", "Al", "Al", "Al", "Al", "Al", "Al", "Al", "N", "N", "N", "N", "N", "N", "N", "Al", "Al", "Al", "Al", "Al", "Al", "Al", "N", "N", "N", "N", "N", "N", "N", "Al", "Al", "Al", "Al", "Al", "Al", "Al", "N", "N", "N", "N", "N", "N", "N", "Al", "Al", "Al", "Al", "Al", "Al", "Al", "N", "N", "N", "N", "N", "N", "N", "Al", "Al", "Al", "Al", "Al", "Al", "Al", "N", "N", "N", "N", "N", "N", "N", "Al", "Al", "Al", "Al", "Al", "Al", "Al", "N", "N", "N", "N", "N", "N", "N", "Al", "Al", "Al", "Al", "Al", "Al", "Al", "N", "N", "N", "N", "N", "N", "N", "Al", "Al", "Al", "Al", "Al", "Al", "Al", "Rh", "Rh", "Rh", "Rh", "Rh", "Rh", "Rh", "Rh", "Rh", "Rh", "Rh", "Rh", "Rh", "Rh", "Rh", "Rh", "Rh", "Rh", "Rh", "Rh", "Rh", "Rh", "Rh", "Rh", "Rh", "Rh", "Rh", "Rh", "Rh", "Rh", "Rh", "Rh", "Rh", "Rh", "Rh", "Rh", "Rh", "Rh", "Rh", "Rh"], "cartesian_positions_angstrom": [[-4.067, 4.091, -14.039], [-6.802, 1.401, -14.038], [-6.787, -1.296, -14.034], [-4.083, 1.393, -14.035], [-1.341, 4.103, -14.028], [-9.528, 1.412, -14.026], [-1.35, 1.395, -14.015], [-9.518, -1.294, -14.014], [-2.674, 2.739, -12.209], [-8.2, 0.049, -12.204], [-2.796, 0.044, -12.184], [-8.074, 2.734, -12.183], [-10.87, -2.638, -12.174], [-5.549, 0.042, -12.171], [-5.322, 2.732, -12.171], [-10.874, 0.068, -12.081], [-1.538, 2.691, -10.314], [-9.33, 0.001, -10.311], [-6.184, -0.007, -10.183], [-4.687, 2.682, -10.183], [-3.083, -0.016, -10.154], [-7.788, 2.673, -10.154], [-10.87, 2.673, -10.136], [-3.115, 1.778, -9.689], [-7.756, -0.913, -9.688], [-1.546, 4.462, -9.662], [-9.326, 1.772, -9.661], [-10.87, -0.926, -9.662], [-4.644, -0.913, -9.651], [-6.228, 1.777, -9.649], [-3.099, 1.8, -7.786], [-7.772, -0.889, -7.785], [-10.871, -0.889, -7.777], [-9.32, 1.779, -7.763], [-1.55, 4.47, -7.764], [-6.217, 1.791, -7.752], [-4.654, -0.898, -7.753], [-7.77, 2.691, -7.176], [-3.101, 0.001, -7.177], [-10.871, 2.684, -7.177], [-4.659, 2.687, -7.171], [-6.212, -0.003, -7.17], [-9.316, -0.002, -7.161], [-1.555, 2.688, -7.162], [-9.319, -0.003, -5.27], [-6.215, -0.004, -5.273], [-7.768, 2.691, -5.278], [-3.103, 0.002, -5.278], [-4.656, 2.686, -5.274], [-0.0, 0.001, -5.28], [-1.552, 2.686, -5.271], [-0.0, 1.79, -4.675], [-7.765, -0.899, -4.676], [-9.318, 1.794, -4.68], [-4.658, -0.898, -4.682], [-6.213, 1.792, -4.682], [-1.553, 4.483, -4.68], [-3.106, 1.791, -4.676], [0.0, 1.793, -2.781], [-7.765, -0.897, -2.781], [-9.318, 1.793, -2.781], [-4.659, -0.897, -2.781], [-6.212, 1.793, -2.781], [-1.553, 4.483, -2.781], [-3.106, 1.793, -2.781], [-9.318, 0.0, -2.193], [-6.212, 0.0, -2.193], [-7.765, 2.69, -2.193], [-3.106, 0.0, -2.193], [-4.659, 2.69, -2.193], [0.0, 0.0, -2.193], [-1.553, 2.69, -2.193], [-9.318, 0.0, -0.294], [-6.212, 0.0, -0.294], [-7.765, 2.69, -0.294], [-3.106, 0.0, -0.294], [-4.659, 2.69, -0.294], [0.0, 0.0, -0.294], [-1.553, 2.69, -0.294], [0.0, 1.793, 0.294], [-7.765, -0.897, 0.294], [-9.318, 1.793, 0.294], [-4.659, -0.897, 0.294], [-6.212, 1.793, 0.294], [-1.553, 4.483, 0.294], [-3.106, 1.793, 0.294], [0.0, 1.793, 2.193], [-7.765, -0.897, 2.193], [-9.318, 1.793, 2.193], [-4.659, -0.897, 2.193], [-6.212, 1.793, 2.193], [-1.553, 4.483, 2.193], [-3.106, 1.793, 2.193], [-9.318, 0.0, 2.781], [-6.212, 0.0, 2.781], [-7.765, 2.69, 2.781], [-3.106, 0.0, 2.781], [-4.659, 2.69, 2.781], [0.0, 0.0, 2.781], [-1.553, 2.69, 2.781], [-9.317, 0.0, 4.687], [-6.212, 0.002, 4.689], [-7.765, 2.69, 4.683], [-3.106, 0.0, 4.687], [-4.659, 2.69, 4.683], [0.001, 0.0, 4.684], [-1.554, 2.69, 4.684], [-0.002, 1.794, 5.268], [-7.765, -0.898, 5.271], [-9.316, 1.795, 5.268], [-4.659, -0.899, 5.271], [-6.212, 1.797, 5.269], [-1.551, 4.483, 5.268], [-3.108, 1.795, 5.268], [-9.312, 1.798, 7.175], [-6.211, 1.8, 7.176], [-3.111, 1.798, 7.174], [-0.004, 1.794, 7.176], [-1.548, 4.483, 7.176], [-7.767, -0.899, 7.18], [-4.656, -0.899, 7.18], [-6.212, 0.007, 7.743], [-3.101, 0.006, 7.745], [-9.322, 0.005, 7.746], [-10.865, 2.691, 7.756], [-1.558, 2.69, 7.756], [-7.762, 2.688, 7.769], [-4.661, 2.688, 7.769], [-6.213, 0.004, 9.644], [-3.101, 0.001, 9.65], [-9.324, 0.001, 9.652], [-10.866, 2.682, 9.672], [-1.559, 2.681, 9.673], [-4.662, 2.68, 9.701], [-7.762, 2.68, 9.701], [-4.656, -0.873, 10.256], [-7.771, -0.874, 10.258], [-1.549, 4.488, 10.289], [-0.007, 1.797, 10.292], [-9.314, 1.778, 10.342], [-3.112, 1.777, 10.344], [-6.213, 1.768, 10.368], [-7.553, 3.174, 12.467], [-4.849, 3.174, 12.465], [-2.135, 3.189, 12.495], [-10.267, -2.192, 12.498], [-4.842, 0.498, 12.523], [-2.121, 0.5, 12.521], [-7.565, 0.497, 12.526], [-10.284, 0.5, 12.524], [-6.203, -0.898, 14.309], [-3.463, 4.49, 14.323], [-8.942, -0.889, 14.328], [-0.737, 4.501, 14.35], [-0.8, 1.812, 14.351], [-8.897, 1.815, 14.37], [-3.508, 1.816, 14.368], [-6.202, 1.815, 14.374], [-7.558, 0.458, 16.237], [-10.278, 0.462, 16.238], [-2.128, 3.157, 16.241], [-4.846, 3.161, 16.24], [-7.564, 3.161, 16.242], [-10.284, -2.223, 16.242], [-2.131, 0.461, 16.239], [-4.844, 0.457, 16.236], [-8.927, 1.819, 18.135], [-0.772, 4.505, 18.133], [-3.486, -0.875, 18.131], [-6.201, -0.871, 18.128], [-8.925, -0.874, 18.129], [-0.772, 1.815, 18.135], [-3.485, 1.815, 18.139], [-6.202, 1.816, 18.138], [-10.278, -2.215, 20.04], [-2.13, 0.474, 20.056], [-4.854, 0.476, 20.04], [-7.58, 0.474, 20.02], [-10.296, 0.473, 20.022], [-2.13, 3.161, 20.025], [-4.835, 3.162, 20.024], [-7.552, 3.164, 20.021]]}, "structure_relaxed_in_r2scan": {"lattice_angstrom": [[0.0, 5.38, 0.0], [-10.871, -2.69, 0.0], [-2.157, 0.373, 35.996]], "species": ["Rh", "Rh", "Rh", "Rh", "Rh", "Rh", "Rh", "Rh", "Rh", "Rh", "Rh", "Rh", "Rh", "Rh", "Rh", "Rh", "N", "N", "N", "N", "N", "N", "N", "Al", "Al", "Al", "Al", "Al", "Al", "Al", "N", "N", "N", "N", "N", "N", "N", "Al", "Al", "Al", "Al", "Al", "Al", "Al", "N", "N", "N", "N", "N", "N", "N", "Al", "Al", "Al", "Al", "Al", "Al", "Al", "N", "N", "N", "N", "N", "N", "N", "Al", "Al", "Al", "Al", "Al", "Al", "Al", "N", "N", "N", "N", "N", "N", "N", "Al", "Al", "Al", "Al", "Al", "Al", "Al", "N", "N", "N", "N", "N", "N", "N", "Al", "Al", "Al", "Al", "Al", "Al", "Al", "N", "N", "N", "N", "N", "N", "N", "Al", "Al", "Al", "Al", "Al", "Al", "Al", "N", "N", "N", "N", "N", "N", "N", "Al", "Al", "Al", "Al", "Al", "Al", "Al", "N", "N", "N", "N", "N", "N", "N", "Al", "Al", "Al", "Al", "Al", "Al", "Al", "Rh", "Rh", "Rh", "Rh", "Rh", "Rh", "Rh", "Rh", "Rh", "Rh", "Rh", "Rh", "Rh", "Rh", "Rh", "Rh", "Rh", "Rh", "Rh", "Rh", "Rh", "Rh", "Rh", "Rh", "Rh", "Rh", "Rh", "Rh", "Rh", "Rh", "Rh", "Rh", "Rh", "Rh", "Rh", "Rh", "Rh", "Rh", "Rh", "Rh"], "cartesian_positions_angstrom": [[-4.046, 4.105, -14.048], [-6.788, 1.416, -14.045], [-6.778, -1.277, -14.043], [-4.065, 1.414, -14.04], [-1.329, 4.11, -14.06], [-9.503, 1.42, -14.059], [-1.344, 1.416, -14.044], [-9.506, -1.276, -14.046], [-2.649, 2.76, -12.21], [-8.186, 0.073, -12.212], [-2.763, 0.062, -12.2], [-8.08, 2.756, -12.2], [-10.857, -2.627, -12.202], [-5.51, 0.065, -12.194], [-5.326, 2.757, -12.191], [-10.853, 0.08, -12.198], [-1.563, 2.692, -10.274], [-9.31, 0.002, -10.283], [-6.181, -0.002, -10.189], [-4.691, 2.688, -10.184], [-3.085, -0.009, -10.165], [-7.786, 2.68, -10.165], [-10.871, 2.676, -10.161], [-3.118, 1.785, -9.674], [-7.754, -0.905, -9.676], [-1.548, 4.466, -9.663], [-9.324, 1.775, -9.665], [-10.871, -0.91, -9.686], [-4.644, -0.907, -9.648], [-6.227, 1.782, -9.65], [-3.106, 1.797, -7.764], [-7.766, -0.892, -7.766], [-10.871, -0.889, -7.779], [-9.321, 1.785, -7.757], [-1.551, 4.476, -7.755], [-6.218, 1.791, -7.744], [-4.654, -0.898, -7.744], [-7.77, 2.69, -7.172], [-3.102, 0.0, -7.171], [-10.871, 2.69, -7.18], [-4.661, 2.688, -7.167], [-6.211, -0.002, -7.167], [-9.318, -0.0, -7.169], [-1.554, 2.689, -7.169], [-9.319, -0.002, -5.27], [-6.214, -0.002, -5.267], [-7.767, 2.691, -5.271], [-3.104, 0.001, -5.27], [-4.658, 2.688, -5.267], [-0.0, 0.003, -5.276], [-1.552, 2.688, -5.27], [-0.0, 1.792, -4.679], [-7.766, -0.897, -4.679], [-9.319, 1.794, -4.683], [-4.658, -0.897, -4.682], [-6.213, 1.793, -4.682], [-1.552, 4.483, -4.683], [-3.106, 1.792, -4.679], [0.0, 1.793, -2.781], [-7.765, -0.897, -2.781], [-9.318, 1.793, -2.781], [-4.659, -0.897, -2.781], [-6.212, 1.793, -2.781], [-1.553, 4.483, -2.781], [-3.106, 1.793, -2.781], [-9.318, 0.0, -2.193], [-6.212, 0.0, -2.193], [-7.765, 2.69, -2.193], [-3.106, 0.0, -2.193], [-4.659, 2.69, -2.193], [0.0, 0.0, -2.193], [-1.553, 2.69, -2.193], [-9.318, 0.0, -0.294], [-6.212, 0.0, -0.294], [-7.765, 2.69, -0.294], [-3.106, 0.0, -0.294], [-4.659, 2.69, -0.294], [0.0, 0.0, -0.294], [-1.553, 2.69, -0.294], [0.0, 1.793, 0.294], [-7.765, -0.897, 0.294], [-9.318, 1.793, 0.294], [-4.659, -0.897, 0.294], [-6.212, 1.793, 0.294], [-1.553, 4.483, 0.294], [-3.106, 1.793, 0.294], [0.0, 1.793, 2.193], [-7.765, -0.897, 2.193], [-9.318, 1.793, 2.193], [-4.659, -0.897, 2.193], [-6.212, 1.793, 2.193], [-1.553, 4.483, 2.193], [-3.106, 1.793, 2.193], [-9.318, 0.0, 2.781], [-6.212, 0.0, 2.781], [-7.765, 2.69, 2.781], [-3.106, 0.0, 2.781], [-4.659, 2.69, 2.781], [0.0, 0.0, 2.781], [-1.553, 2.69, 2.781], [-9.318, 0.002, 4.683], [-6.211, 0.003, 4.685], [-7.764, 2.692, 4.678], [-3.104, 0.002, 4.683], [-4.658, 2.692, 4.678], [0.002, 0.002, 4.68], [-1.553, 2.692, 4.68], [-0.002, 1.795, 5.271], [-7.765, -0.897, 5.27], [-9.315, 1.798, 5.271], [-4.657, -0.897, 5.27], [-6.211, 1.799, 5.271], [-1.549, 4.485, 5.271], [-3.107, 1.798, 5.271], [-9.312, 1.802, 7.172], [-6.21, 1.804, 7.172], [-3.109, 1.802, 7.172], [-0.003, 1.796, 7.171], [-1.546, 4.486, 7.171], [-7.765, -0.899, 7.171], [-4.655, -0.899, 7.171], [-6.21, 0.007, 7.742], [-3.101, 0.007, 7.75], [-9.319, 0.007, 7.749], [-10.865, 2.694, 7.766], [-1.556, 2.694, 7.766], [-7.761, 2.691, 7.778], [-4.659, 2.691, 7.778], [-6.21, -0.0, 9.626], [-3.103, -0.001, 9.64], [-9.317, -0.0, 9.639], [-10.867, 2.686, 9.674], [-1.554, 2.686, 9.672], [-4.66, 2.682, 9.701], [-7.762, 2.682, 9.702], [-4.658, -0.868, 10.264], [-7.762, -0.867, 10.263], [-1.555, 4.492, 10.297], [0.004, 1.804, 10.295], [-9.318, 1.773, 10.336], [-3.103, 1.774, 10.337], [-6.21, 1.758, 10.356], [-7.57, 3.144, 12.511], [-4.849, 3.146, 12.514], [-2.137, 3.149, 12.545], [-10.288, -2.232, 12.543], [-4.852, 0.462, 12.559], [-2.134, 0.461, 12.562], [-7.575, 0.46, 12.559], [-10.295, 0.457, 12.561], [-6.214, -0.913, 14.352], [-3.49, 4.47, 14.368], [-8.935, -0.909, 14.365], [-0.767, 4.48, 14.384], [-0.787, 1.791, 14.387], [-8.921, 1.798, 14.385], [-3.506, 1.798, 14.392], [-6.215, 1.801, 14.385], [-7.57, 0.439, 16.265], [-10.285, 0.44, 16.27], [-2.136, 3.132, 16.275], [-4.858, 3.134, 16.271], [-7.572, 3.134, 16.273], [-10.288, -2.248, 16.279], [-2.14, 0.44, 16.277], [-4.859, 0.439, 16.268], [-8.931, 1.789, 18.165], [-0.78, 4.479, 18.165], [-3.501, -0.901, 18.162], [-6.214, -0.9, 18.161], [-8.928, -0.901, 18.164], [-0.776, 1.789, 18.169], [-3.498, 1.79, 18.169], [-6.215, 1.791, 18.165], [-10.285, -2.241, 20.067], [-2.139, 0.45, 20.068], [-4.864, 0.449, 20.066], [-7.582, 0.448, 20.061], [-10.294, 0.446, 20.056], [-2.139, 3.137, 20.045], [-4.853, 3.136, 20.055], [-7.566, 3.137, 20.061]]}}, {"contact_face": "(111)", "contact_strains_percent": [1.9, 1.9], "area_angstrom2": 58.5, "formula": "Al63N63Rh63", "electron_barrier_eV": 3.39, "hole_barrier_eV": 2.22, "interface_energy_J_per_m2": 2.36, "rough_electron_barrier_at_the_opposite_face_eV": 3.51, "k_mesh": [4, 4, 1], "largest_force_eV_per_angstrom": 0.095, "relaxation_settled": true, "thickest_mixed_layer_angstrom": 0.0, "contact_atoms": 63, "contact_atoms_over_3.6_angstrom_from_the_semiconductors": 45, "structure_from_the_learned_potential": {"lattice_angstrom": [[-1.553, 8.069, 0.0], [-6.212, -5.38, 0.0], [-0.006, -1.786, 37.833]], "species": ["Rh", "Rh", "Rh", "Rh", "Rh", "Rh", "Rh", "Rh", "Rh", "Rh", "Rh", "Rh", "Rh", "Rh", "Rh", "Rh", "Rh", "Rh", "N", "N", "N", "N", "N", "N", "N", "Al", "Al", "Al", "Al", "Al", "Al", "Al", "N", "N", "N", "N", "N", "N", "N", "Al", "Al", "Al", "Al", "Al", "Al", "Al", "N", "N", "N", "N", "N", "N", "N", "Al", "Al", "Al", "Al", "Al", "Al", "Al", "N", "N", "N", "N", "N", "N", "N", "Al", "Al", "Al", "Al", "Al", "Al", "Al", "N", "N", "N", "N", "N", "N", "N", "Al", "Al", "Al", "Al", "Al", "Al", "Al", "N", "N", "N", "N", "N", "N", "N", "Al", "Al", "Al", "Al", "Al", "Al", "Al", "N", "N", "N", "N", "N", "N", "N", "Al", "Al", "Al", "Al", "Al", "Al", "Al", "N", "N", "N", "N", "N", "N", "N", "Al", "Al", "Al", "Al", "Al", "Al", "Al", "N", "N", "N", "N", "N", "N", "N", "Al", "Al", "Al", "Al", "Al", "Al", "Al", "Rh", "Rh", "Rh", "Rh", "Rh", "Rh", "Rh", "Rh", "Rh", "Rh", "Rh", "Rh", "Rh", "Rh", "Rh", "Rh", "Rh", "Rh", "Rh", "Rh", "Rh", "Rh", "Rh", "Rh", "Rh", "Rh", "Rh", "Rh", "Rh", "Rh", "Rh", "Rh", "Rh", "Rh", "Rh", "Rh", "Rh", "Rh", "Rh", "Rh", "Rh", "Rh", "Rh", "Rh", "Rh"], "cartesian_positions_angstrom": [[-2.006, 5.982, -14.398], [-3.103, -1.249, -14.396], [-1.058, 0.627, -14.394], [-5.202, -3.074, -14.386], [-5.59, -0.302, -14.384], [-1.585, 3.356, -14.384], [-4.184, 4.175, -14.365], [-3.584, 1.537, -14.363], [-6.169, 2.336, -14.364], [-1.535, -0.904, -12.384], [-6.196, -1.804, -12.343], [-2.702, 4.629, -12.222], [-3.929, 0.024, -12.219], [-5.751, -4.674, -12.22], [-3.806, -2.728, -12.206], [-6.59, 0.732, -12.206], [-1.99, 1.977, -12.204], [-4.649, 2.682, -12.177], [-3.082, 5.344, -10.232], [-6.196, -5.35, -10.23], [-3.146, -0.01, -10.225], [-4.608, -2.675, -10.209], [-6.255, 0.029, -10.203], [-1.562, 2.63, -10.202], [-4.658, 2.685, -10.117], [-1.554, -0.901, -9.713], [-1.552, 4.444, -9.677], [-6.184, -3.574, -9.677], [-4.69, -0.886, -9.675], [-4.635, 4.477, -9.643], [-6.223, 1.809, -9.643], [-3.12, 1.768, -9.641], [-1.553, -0.899, -7.804], [-1.55, 4.467, -7.769], [-6.201, -3.579, -7.77], [-4.673, -0.895, -7.768], [-4.652, 4.488, -7.745], [-6.221, 1.795, -7.744], [-3.105, 1.781, -7.743], [-3.097, 5.379, -7.178], [-3.11, -0.011, -7.178], [-0.006, 0.006, -7.178], [-1.55, 2.681, -7.17], [-6.22, -0.001, -7.17], [-4.655, -2.686, -7.169], [-4.659, 2.688, -7.167], [-4.658, -2.69, -5.27], [-6.214, -0.001, -5.27], [-3.105, -0.008, -5.276], [-4.659, 2.688, -5.267], [-0.007, 0.001, -5.277], [-1.552, 2.686, -5.271], [-3.101, 5.382, -5.277], [-6.211, -3.587, -4.68], [-1.553, 4.48, -4.68], [-4.661, -0.898, -4.68], [-6.215, 1.794, -4.683], [-1.553, -0.898, -4.678], [-3.106, 1.789, -4.684], [-4.656, 4.483, -4.683], [-6.212, -3.586, -2.781], [-1.553, 4.483, -2.781], [-4.659, -0.897, -2.781], [-6.212, 1.793, -2.781], [-1.553, -0.897, -2.781], [-3.106, 1.793, -2.781], [-4.659, 4.483, -2.781], [-4.659, -2.69, -2.193], [-6.212, 0.0, -2.193], [-3.106, 0.0, -2.193], [-4.659, 2.69, -2.193], [0.0, 0.0, -2.193], [-1.553, 2.69, -2.193], [-3.106, 5.38, -2.193], [-4.659, -2.69, -0.294], [-6.212, 0.0, -0.294], [-3.106, 0.0, -0.294], [-4.659, 2.69, -0.294], [0.0, 0.0, -0.294], [-1.553, 2.69, -0.294], [-3.106, 5.38, -0.294], [-6.212, -3.586, 0.294], [-1.553, 4.483, 0.294], [-4.659, -0.897, 0.294], [-6.212, 1.793, 0.294], [-1.553, -0.897, 0.294], [-3.106, 1.793, 0.294], [-4.659, 4.483, 0.294], [-6.212, -3.586, 2.193], [-1.553, 4.483, 2.193], [-4.659, -0.897, 2.193], [-6.212, 1.793, 2.193], [-1.553, -0.897, 2.193], [-3.106, 1.793, 2.193], [-4.659, 4.483, 2.193], [-4.659, -2.69, 2.781], [-6.212, 0.0, 2.781], [-3.106, 0.0, 2.781], [-4.659, 2.69, 2.781], [0.0, 0.0, 2.781], [-1.553, 2.69, 2.781], [-3.106, 5.38, 2.781], [-4.659, -2.689, 4.686], [-6.213, -0.0, 4.684], [-3.105, -0.001, 4.684], [-4.659, 2.692, 4.684], [-0.0, 0.0, 4.686], [-1.553, 2.69, 4.686], [-3.106, 5.379, 4.685], [-6.212, -3.586, 5.27], [-1.554, 4.484, 5.27], [-4.659, -0.895, 5.267], [-6.211, 1.793, 5.266], [-1.553, -0.898, 5.27], [-3.107, 1.793, 5.266], [-4.658, 4.485, 5.27], [-4.659, -0.891, 7.172], [-3.109, 1.792, 7.171], [-6.207, 1.793, 7.171], [-6.212, -3.585, 7.18], [-1.557, 4.484, 7.181], [-1.55, -0.898, 7.181], [-4.657, 4.488, 7.181], [-4.658, -2.679, 7.752], [-1.56, 2.688, 7.752], [-7.757, 2.687, 7.752], [-4.659, 2.693, 7.754], [-6.212, 0.001, 7.754], [-3.105, 0.001, 7.754], [-3.106, 5.382, 7.763], [-1.571, 2.678, 9.664], [-4.662, -2.667, 9.664], [-7.745, 2.682, 9.664], [-4.656, 2.702, 9.669], [-6.223, -0.001, 9.67], [-3.099, -0.008, 9.67], [-3.106, 5.38, 9.701], [-6.213, -3.585, 10.25], [-1.528, -0.89, 10.299], [-4.678, 4.504, 10.3], [-1.561, 4.46, 10.3], [-3.126, 1.77, 10.308], [-6.182, 1.792, 10.309], [-4.672, -0.867, 10.309], [-3.103, 5.377, 12.504], [-4.655, 0.896, 12.569], [-2.561, 2.713, 12.614], [-4.126, -1.827, 12.614], [-6.695, -0.927, 12.617], [-5.213, 3.573, 12.618], [-2.056, 0.04, 12.617], [-7.277, 1.798, 12.618], [-6.207, -3.587, 12.712], [-2.573, -1.494, 14.74], [-3.624, 3.894, 14.741], [-1.554, 5.667, 14.742], [-5.123, -0.598, 14.774], [-3.127, 1.236, 14.775], [-5.714, 2.047, 14.775], [-4.63, -3.321, 14.791], [-1.013, 3.024, 14.791], [-0.553, 0.294, 14.791], [-2.073, 4.193, 16.922], [-4.148, 2.406, 16.916], [-1.556, 1.51, 16.918], [-6.214, 0.58, 16.917], [-3.6, -0.296, 16.916], [-2.588, 6.863, 16.922], [-5.671, -2.093, 16.918], [-4.642, 5.083, 16.922], [-6.734, 3.272, 16.917], [-2.576, 2.692, 19.102], [-4.653, 0.896, 19.083], [-2.075, 0.001, 19.102], [-6.718, -0.888, 19.103], [-4.136, -1.8, 19.102], [-3.1, 5.38, 19.114], [-6.206, -3.586, 19.083], [-5.166, 3.577, 19.102], [-7.246, 1.796, 19.102], [-3.102, 1.198, 21.278], [-5.167, -0.598, 21.277], [-2.577, -1.486, 21.286], [-1.034, 2.978, 21.277], [-4.658, -3.279, 21.276], [-3.627, 3.885, 21.285], [-0.501, 0.299, 21.277], [-5.689, 2.088, 21.277], [-1.542, 5.671, 21.286]]}, "structure_relaxed_in_r2scan": {"lattice_angstrom": [[-1.553, 8.069, 0.0], [-6.212, -5.38, 0.0], [-0.013, -1.814, 37.863]], "species": ["Rh", "Rh", "Rh", "Rh", "Rh", "Rh", "Rh", "Rh", "Rh", "Rh", "Rh", "Rh", "Rh", "Rh", "Rh", "Rh", "Rh", "Rh", "N", "N", "N", "N", "N", "N", "N", "Al", "Al", "Al", "Al", "Al", "Al", "Al", "N", "N", "N", "N", "N", "N", "N", "Al", "Al", "Al", "Al", "Al", "Al", "Al", "N", "N", "N", "N", "N", "N", "N", "Al", "Al", "Al", "Al", "Al", "Al", "Al", "N", "N", "N", "N", "N", "N", "N", "Al", "Al", "Al", "Al", "Al", "Al", "Al", "N", "N", "N", "N", "N", "N", "N", "Al", "Al", "Al", "Al", "Al", "Al", "Al", "N", "N", "N", "N", "N", "N", "N", "Al", "Al", "Al", "Al", "Al", "Al", "Al", "N", "N", "N", "N", "N", "N", "N", "Al", "Al", "Al", "Al", "Al", "Al", "Al", "N", "N", "N", "N", "N", "N", "N", "Al", "Al", "Al", "Al", "Al", "Al", "Al", "N", "N", "N", "N", "N", "N", "N", "Al", "Al", "Al", "Al", "Al", "Al", "Al", "Rh", "Rh", "Rh", "Rh", "Rh", "Rh", "Rh", "Rh", "Rh", "Rh", "Rh", "Rh", "Rh", "Rh", "Rh", "Rh", "Rh", "Rh", "Rh", "Rh", "Rh", "Rh", "Rh", "Rh", "Rh", "Rh", "Rh", "Rh", "Rh", "Rh", "Rh", "Rh", "Rh", "Rh", "Rh", "Rh", "Rh", "Rh", "Rh", "Rh", "Rh", "Rh", "Rh", "Rh", "Rh"], "cartesian_positions_angstrom": [[-2.03, 5.987, -14.395], [-3.124, -1.245, -14.402], [-1.06, 0.629, -14.398], [-5.188, -3.068, -14.385], [-5.627, -0.29, -14.385], [-1.562, 3.346, -14.382], [-4.154, 4.18, -14.367], [-3.59, 1.519, -14.365], [-6.184, 2.351, -14.366], [-1.554, -0.907, -12.388], [-6.19, -1.805, -12.322], [-2.687, 4.616, -12.22], [-3.967, 0.027, -12.226], [-5.753, -4.669, -12.23], [-3.784, -2.725, -12.216], [-6.622, 0.736, -12.209], [-1.988, 1.954, -12.212], [-4.652, 2.68, -12.206], [-3.083, 5.352, -10.224], [-6.197, -5.348, -10.219], [-3.138, -0.007, -10.228], [-4.616, -2.674, -10.208], [-6.246, 0.031, -10.196], [-1.559, 2.642, -10.201], [-4.657, 2.688, -10.13], [-1.549, -0.896, -9.688], [-1.55, 4.457, -9.672], [-6.189, -3.575, -9.672], [-4.679, -0.885, -9.671], [-4.639, 4.48, -9.645], [-6.219, 1.812, -9.642], [-3.117, 1.776, -9.644], [-1.553, -0.897, -7.78], [-1.549, 4.47, -7.758], [-6.202, -3.577, -7.759], [-4.669, -0.895, -7.759], [-4.651, 4.487, -7.74], [-6.218, 1.797, -7.736], [-3.105, 1.783, -7.738], [-3.096, 5.378, -7.174], [-3.11, -0.008, -7.173], [-0.002, 0.008, -7.174], [-1.55, 2.683, -7.169], [-6.217, 0.0, -7.169], [-4.654, -2.686, -7.168], [-4.658, 2.689, -7.165], [-4.658, -2.689, -5.266], [-6.213, -0.001, -5.266], [-3.105, -0.006, -5.271], [-4.658, 2.689, -5.263], [-0.004, 0.002, -5.271], [-1.552, 2.688, -5.266], [-3.102, 5.382, -5.271], [-6.211, -3.586, -4.682], [-1.552, 4.482, -4.682], [-4.66, -0.897, -4.681], [-6.213, 1.794, -4.685], [-1.552, -0.897, -4.68], [-3.105, 1.79, -4.684], [-4.657, 4.484, -4.684], [-6.212, -3.586, -2.781], [-1.553, 4.483, -2.781], [-4.659, -0.897, -2.781], [-6.212, 1.793, -2.781], [-1.553, -0.897, -2.781], [-3.106, 1.793, -2.781], [-4.659, 4.483, -2.781], [-4.659, -2.69, -2.193], [-6.212, 0.0, -2.193], [-3.106, 0.0, -2.193], [-4.659, 2.69, -2.193], [0.0, 0.0, -2.193], [-1.553, 2.69, -2.193], [-3.106, 5.38, -2.193], [-4.659, -2.69, -0.294], [-6.212, 0.0, -0.294], [-3.106, 0.0, -0.294], [-4.659, 2.69, -0.294], [0.0, 0.0, -0.294], [-1.553, 2.69, -0.294], [-3.106, 5.38, -0.294], [-6.212, -3.586, 0.294], [-1.553, 4.483, 0.294], [-4.659, -0.897, 0.294], [-6.212, 1.793, 0.294], [-1.553, -0.897, 0.294], [-3.106, 1.793, 0.294], [-4.659, 4.483, 0.294], [-6.212, -3.586, 2.193], [-1.553, 4.483, 2.193], [-4.659, -0.897, 2.193], [-6.212, 1.793, 2.193], [-1.553, -0.897, 2.193], [-3.106, 1.793, 2.193], [-4.659, 4.483, 2.193], [-4.659, -2.69, 2.781], [-6.212, 0.0, 2.781], [-3.106, 0.0, 2.781], [-4.659, 2.69, 2.781], [0.0, 0.0, 2.781], [-1.553, 2.69, 2.781], [-3.106, 5.38, 2.781], [-4.658, -2.69, 4.679], [-6.213, 0.0, 4.677], [-3.105, -0.0, 4.677], [-4.659, 2.692, 4.677], [-0.002, 0.001, 4.679], [-1.553, 2.692, 4.679], [-3.106, 5.38, 4.677], [-6.212, -3.585, 5.267], [-1.555, 4.485, 5.269], [-4.659, -0.895, 5.263], [-6.212, 1.794, 5.263], [-1.553, -0.898, 5.269], [-3.106, 1.794, 5.263], [-4.657, 4.485, 5.269], [-4.658, -0.891, 7.155], [-3.109, 1.794, 7.156], [-6.21, 1.792, 7.156], [-6.213, -3.584, 7.164], [-1.558, 4.486, 7.17], [-1.552, -0.9, 7.169], [-4.655, 4.489, 7.169], [-4.658, -2.68, 7.749], [-1.561, 2.689, 7.75], [-7.758, 2.687, 7.749], [-4.661, 2.692, 7.75], [-6.211, 0.0, 7.752], [-3.106, 0.003, 7.751], [-3.106, 5.382, 7.771], [-1.567, 2.683, 9.644], [-4.662, -2.672, 9.642], [-7.75, 2.687, 9.641], [-4.66, 2.697, 9.643], [-6.215, -0.0, 9.647], [-3.103, 0.001, 9.645], [-3.106, 5.384, 9.7], [-6.212, -3.584, 10.24], [-1.536, -0.874, 10.288], [-4.684, 4.492, 10.29], [-1.547, 4.463, 10.29], [-3.127, 1.782, 10.293], [-6.19, 1.788, 10.292], [-4.661, -0.874, 10.298], [-3.1, 5.398, 12.563], [-4.645, 0.918, 12.598], [-2.569, 2.7, 12.63], [-4.14, -1.78, 12.642], [-6.71, -0.9, 12.63], [-5.183, 3.606, 12.637], [-2.05, 0.027, 12.638], [-7.234, 1.818, 12.631], [-6.202, -3.575, 12.697], [-2.564, -1.482, 14.782], [-3.616, 3.913, 14.775], [-1.547, 5.683, 14.776], [-5.15, -0.588, 14.8], [-3.104, 1.231, 14.802], [-5.698, 2.092, 14.801], [-4.642, -3.286, 14.816], [-1.024, 3.015, 14.81], [-0.513, 0.304, 14.816], [-2.072, 4.169, 16.958], [-4.152, 2.393, 16.947], [-1.562, 1.481, 16.951], [-6.213, 0.571, 16.953], [-3.606, -0.316, 16.945], [-2.575, 6.847, 16.96], [-5.692, -2.105, 16.949], [-4.65, 5.07, 16.96], [-6.733, 3.264, 16.96], [-2.588, 2.685, 19.134], [-4.654, 0.897, 19.125], [-2.064, 0.004, 19.13], [-6.72, -0.897, 19.136], [-4.132, -1.789, 19.126], [-3.1, 5.378, 19.126], [-6.206, -3.585, 19.114], [-5.177, 3.579, 19.134], [-7.242, 1.788, 19.143], [-3.106, 1.184, 21.31], [-5.168, -0.616, 21.307], [-2.582, -1.512, 21.308], [-1.034, 2.976, 21.297], [-4.664, -3.301, 21.302], [-3.622, 3.876, 21.31], [-0.519, 0.285, 21.306], [-5.696, 2.072, 21.315], [-1.555, 5.662, 21.309]]}}, {"contact_face": "(110)", "contact_strains_percent": [2.2, 0.1], "area_angstrom2": 41.8, "formula": "Al45N45Rh40", "electron_barrier_eV": 2.44, "hole_barrier_eV": 3.17, "interface_energy_J_per_m2": 2.63, "rough_electron_barrier_at_the_opposite_face_eV": 3.85, "k_mesh": [6, 4, 1], "largest_force_eV_per_angstrom": 0.018, "relaxation_settled": true, "thickest_mixed_layer_angstrom": 0.0, "contact_atoms": 40, "contact_atoms_over_3.6_angstrom_from_the_semiconductors": 25, "structure_from_the_learned_potential": {"lattice_angstrom": [[0.0, 5.38, 0.0], [-7.765, -2.69, 0.0], [-3.128, -1.119, 36.169]], "species": ["Rh", "Rh", "Rh", "Rh", "Rh", "Rh", "Rh", "Rh", "Rh", "Rh", "Rh", "Rh", "N", "N", "N", "N", "N", "Al", "Al", "Al", "Al", "Al", "N", "N", "N", "N", "N", "Al", "Al", "Al", "Al", "Al", "N", "N", "N", "N", "N", "Al", "Al", "Al", "Al", "Al", "N", "N", "N", "N", "N", "Al", "Al", "Al", "Al", "Al", "N", "N", "N", "N", "N", "Al", "Al", "Al", "Al", "Al", "N", "N", "N", "N", "N", "Al", "Al", "Al", "Al", "Al", "N", "N", "N", "N", "N", "Al", "Al", "Al", "Al", "Al", "N", "N", "N", "N", "N", "Al", "Al", "Al", "Al", "Al", "N", "N", "N", "N", "N", "Al", "Al", "Al", "Al", "Al", "Rh", "Rh", "Rh", "Rh", "Rh", "Rh", "Rh", "Rh", "Rh", "Rh", "Rh", "Rh", "Rh", "Rh", "Rh", "Rh", "Rh", "Rh", "Rh", "Rh", "Rh", "Rh", "Rh", "Rh", "Rh", "Rh", "Rh", "Rh"], "cartesian_positions_angstrom": [[-3.104, 0.093, -14.744], [-6.978, 2.786, -14.731], [-6.995, 0.096, -14.733], [-3.104, 2.78, -14.669], [-1.173, 1.45, -13.359], [-5.035, 1.448, -13.36], [-5.036, -1.26, -13.352], [-1.171, 4.119, -13.351], [-3.104, 0.081, -12.128], [-7.032, 2.78, -12.118], [-6.941, 0.089, -12.119], [-3.107, 2.776, -11.958], [-1.639, 2.685, -10.248], [-4.574, 2.685, -10.249], [-7.738, 2.68, -10.186], [-6.241, -0.01, -10.186], [-3.106, 0.001, -10.101], [-1.539, 4.457, -9.698], [-4.674, -0.922, -9.699], [-6.153, 1.789, -9.693], [-0.062, 1.789, -9.692], [-3.107, 1.771, -9.557], [-6.191, 1.798, -7.778], [-0.021, 1.798, -7.777], [-1.543, 4.477, -7.772], [-4.67, -0.903, -7.772], [-3.106, 1.789, -7.689], [-6.219, 0.0, -7.194], [-7.758, -2.69, -7.195], [-3.106, -0.02, -7.172], [-4.664, 2.696, -7.156], [-1.55, 2.696, -7.155], [-6.215, -0.001, -5.283], [-3.106, -0.008, -5.269], [-4.664, 2.692, -5.261], [0.003, -0.001, -5.283], [-1.549, 2.691, -5.261], [0.001, 1.79, -4.685], [-4.662, -0.895, -4.682], [-6.214, 1.79, -4.685], [-1.551, 4.484, -4.682], [-3.106, 1.791, -4.686], [0.0, 1.793, -2.781], [-4.659, -0.897, -2.781], [-6.212, 1.793, -2.781], [-1.553, 4.483, -2.781], [-3.106, 1.793, -2.781], [-6.212, 0.0, -2.193], [-3.106, 0.0, -2.193], [-4.659, 2.69, -2.193], [0.0, 0.0, -2.193], [-1.553, 2.69, -2.193], [-6.212, 0.0, -0.294], [-3.106, 0.0, -0.294], [-4.659, 2.69, -0.294], [0.0, 0.0, -0.294], [-1.553, 2.69, -0.294], [0.0, 1.793, 0.294], [-4.659, -0.897, 0.294], [-6.212, 1.793, 0.294], [-1.553, 4.483, 0.294], [-3.106, 1.793, 0.294], [0.0, 1.793, 2.193], [-4.659, -0.897, 2.193], [-6.212, 1.793, 2.193], [-1.553, 4.483, 2.193], [-3.106, 1.793, 2.193], [-6.212, 0.0, 2.781], [-3.106, 0.0, 2.781], [-4.659, 2.69, 2.781], [0.0, 0.0, 2.781], [-1.553, 2.69, 2.781], [-6.212, 0.0, 4.697], [-3.106, -0.001, 4.692], [-4.66, 2.691, 4.684], [0.001, 0.002, 4.685], [-1.553, 2.689, 4.692], [-0.001, 1.79, 5.268], [-4.658, -0.9, 5.268], [-6.212, 1.798, 5.26], [-1.548, 4.485, 5.259], [-3.111, 1.795, 5.259], [-6.211, 1.803, 7.173], [-3.117, 1.797, 7.172], [-1.541, 4.487, 7.173], [-0.003, 1.787, 7.193], [-4.655, -0.902, 7.193], [-3.093, 0.005, 7.725], [-1.566, 2.694, 7.726], [-6.212, 0.017, 7.726], [-7.757, 2.68, 7.763], [-4.666, 2.68, 7.763], [-6.213, 0.018, 9.633], [-3.074, -0.005, 9.639], [-1.587, 2.684, 9.642], [-7.742, 2.666, 9.713], [-4.681, 2.667, 9.712], [-4.664, -0.877, 10.15], [0.003, 1.811, 10.152], [-1.576, 4.45, 10.296], [-3.086, 1.758, 10.303], [-6.212, 1.735, 10.46], [-4.318, 2.978, 12.155], [-0.367, 0.289, 12.159], [-0.423, 3.018, 12.267], [-4.272, 0.332, 12.271], [-6.229, 1.632, 13.372], [-2.325, 1.658, 13.405], [-2.367, 4.35, 13.407], [-6.227, -1.016, 13.466], [-4.28, 3.004, 14.718], [-0.411, 0.316, 14.72], [-0.403, 3.004, 14.842], [-4.291, 0.313, 14.846], [-2.345, 4.349, 16.116], [-6.231, -1.04, 16.126], [-2.35, 1.659, 16.117], [-6.23, 1.667, 16.123], [-4.292, 0.318, 17.468], [-0.406, 3.008, 17.467], [-4.292, 3.002, 17.456], [-0.405, 0.312, 17.455], [-6.231, 1.663, 18.794], [-2.347, 4.35, 18.746], [-6.231, -1.034, 18.741], [-2.35, 1.66, 18.747], [-0.409, 0.317, 20.128], [-4.287, 0.313, 20.127], [-0.411, 3.003, 20.126], [-4.289, 3.007, 20.128]]}, "structure_relaxed_in_r2scan": {"lattice_angstrom": [[0.0, 5.38, 0.0], [-7.765, -2.69, 0.0], [-3.126, -1.144, 36.163]], "species": ["Rh", "Rh", "Rh", "Rh", "Rh", "Rh", "Rh", "Rh", "Rh", "Rh", "Rh", "Rh", "N", "N", "N", "N", "N", "Al", "Al", "Al", "Al", "Al", "N", "N", "N", "N", "N", "Al", "Al", "Al", "Al", "Al", "N", "N", "N", "N", "N", "Al", "Al", "Al", "Al", "Al", "N", "N", "N", "N", "N", "Al", "Al", "Al", "Al", "Al", "N", "N", "N", "N", "N", "Al", "Al", "Al", "Al", "Al", "N", "N", "N", "N", "N", "Al", "Al", "Al", "Al", "Al", "N", "N", "N", "N", "N", "Al", "Al", "Al", "Al", "Al", "N", "N", "N", "N", "N", "Al", "Al", "Al", "Al", "Al", "N", "N", "N", "N", "N", "Al", "Al", "Al", "Al", "Al", "Rh", "Rh", "Rh", "Rh", "Rh", "Rh", "Rh", "Rh", "Rh", "Rh", "Rh", "Rh", "Rh", "Rh", "Rh", "Rh", "Rh", "Rh", "Rh", "Rh", "Rh", "Rh", "Rh", "Rh", "Rh", "Rh", "Rh", "Rh"], "cartesian_positions_angstrom": [[-3.104, 0.096, -14.737], [-6.987, 2.783, -14.721], [-6.994, 0.094, -14.719], [-3.11, 2.784, -14.669], [-1.176, 1.444, -13.361], [-5.033, 1.44, -13.362], [-5.039, -1.246, -13.361], [-1.173, 4.135, -13.362], [-3.108, 0.088, -12.144], [-7.012, 2.78, -12.125], [-6.966, 0.09, -12.123], [-3.107, 2.781, -11.967], [-1.635, 2.687, -10.238], [-4.576, 2.689, -10.237], [-7.729, 2.68, -10.189], [-6.247, -0.011, -10.19], [-3.105, 0.002, -10.118], [-1.536, 4.461, -9.693], [-4.674, -0.918, -9.692], [-6.149, 1.787, -9.688], [-0.062, 1.786, -9.686], [-3.105, 1.772, -9.559], [-6.194, 1.799, -7.769], [-0.018, 1.799, -7.768], [-1.543, 4.479, -7.762], [-4.668, -0.9, -7.762], [-3.106, 1.789, -7.686], [-6.217, 0.002, -7.191], [-7.759, -2.688, -7.191], [-3.106, -0.018, -7.169], [-4.662, 2.696, -7.156], [-1.549, 2.696, -7.156], [-6.214, 0.002, -5.277], [-3.106, -0.008, -5.263], [-4.663, 2.692, -5.256], [0.002, 0.001, -5.277], [-1.549, 2.692, -5.256], [0.003, 1.792, -4.687], [-4.662, -0.895, -4.684], [-6.214, 1.792, -4.687], [-1.55, 4.485, -4.684], [-3.106, 1.791, -4.689], [0.0, 1.793, -2.781], [-4.659, -0.897, -2.781], [-6.212, 1.793, -2.781], [-1.553, 4.483, -2.781], [-3.106, 1.793, -2.781], [-6.212, 0.0, -2.193], [-3.106, 0.0, -2.193], [-4.659, 2.69, -2.193], [0.0, 0.0, -2.193], [-1.553, 2.69, -2.193], [-6.212, 0.0, -0.294], [-3.106, 0.0, -0.294], [-4.659, 2.69, -0.294], [0.0, 0.0, -0.294], [-1.553, 2.69, -0.294], [0.0, 1.793, 0.294], [-4.659, -0.897, 0.294], [-6.212, 1.793, 0.294], [-1.553, 4.483, 0.294], [-3.106, 1.793, 0.294], [0.0, 1.793, 2.193], [-4.659, -0.897, 2.193], [-6.212, 1.793, 2.193], [-1.553, 4.483, 2.193], [-3.106, 1.793, 2.193], [-6.212, 0.0, 2.781], [-3.106, 0.0, 2.781], [-4.659, 2.69, 2.781], [0.0, 0.0, 2.781], [-1.553, 2.69, 2.781], [-6.212, 0.001, 4.695], [-3.105, 0.001, 4.689], [-4.66, 2.692, 4.68], [0.002, 0.003, 4.68], [-1.554, 2.691, 4.689], [-0.003, 1.789, 5.27], [-4.656, -0.9, 5.27], [-6.212, 1.802, 5.265], [-1.546, 4.487, 5.264], [-3.112, 1.798, 5.264], [-6.211, 1.81, 7.168], [-3.12, 1.8, 7.168], [-1.537, 4.488, 7.169], [-0.007, 1.786, 7.181], [-4.653, -0.904, 7.179], [-3.093, 0.006, 7.734], [-1.566, 2.694, 7.738], [-6.212, 0.017, 7.722], [-7.756, 2.683, 7.788], [-4.667, 2.684, 7.788], [-6.213, 0.014, 9.592], [-3.072, -0.009, 9.625], [-1.587, 2.68, 9.634], [-7.738, 2.672, 9.724], [-4.683, 2.674, 9.723], [-4.673, -0.861, 10.16], [0.017, 1.825, 10.164], [-1.579, 4.448, 10.305], [-3.084, 1.753, 10.315], [-6.211, 1.71, 10.472], [-4.316, 2.961, 12.158], [-0.378, 0.268, 12.162], [-0.437, 2.995, 12.267], [-4.261, 0.308, 12.274], [-6.229, 1.62, 13.391], [-2.33, 1.639, 13.437], [-2.368, 4.334, 13.434], [-6.231, -1.038, 13.463], [-4.288, 2.991, 14.744], [-0.403, 0.297, 14.748], [-0.406, 2.991, 14.844], [-4.294, 0.3, 14.856], [-2.344, 4.332, 16.118], [-6.232, -1.058, 16.114], [-2.352, 1.643, 16.115], [-6.231, 1.64, 16.124], [-4.294, 0.3, 17.465], [-0.409, 2.987, 17.457], [-4.288, 2.986, 17.446], [-0.413, 0.297, 17.456], [-6.232, 1.645, 18.802], [-2.342, 4.336, 18.774], [-6.229, -1.054, 18.751], [-2.354, 1.644, 18.771], [-0.405, 0.299, 20.125], [-4.287, 0.292, 20.124], [-0.41, 2.985, 20.121], [-4.294, 2.988, 20.122]]}}], "run_times": ["structure search with the learned potential PET-MAD, 5 runs (78 to 189 atoms): 584 to 1,084 s each on 16 vCPUs (AMD EPYC).", "r²SCAN relaxation in our DFT code, 4 runs (78 to 189 atoms): 75 to 388 s each on 16 vCPUs (AMD EPYC).", "r²SCAN single point in our DFT code (78 atoms): 213 s on 16 vCPUs (AMD EPYC).", "r²SCAN single point in our DFT code, 3 runs (130 to 189 atoms): 113 to 297 s each on 16 vCPUs (AMD EPYC, Intel Xeon)."]}